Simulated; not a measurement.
{"formula": "BaZnTe2O7", "space_group": "Ama2", "property": "Seebeck coefficient against doping and temperature", "of": {"carriers": "electrons"}, "method": {"name": "Boltzmann equation at a constant relaxation time, on HSE06's bands with spin–orbit coupling, as our own script fitted them to its levels and r²SCAN's", "program": "The DFT code and BoltzTraP2 26.3.1"}, "notes": ["BoltzTraP2 interpolated the bands from 115 k-points that symmetry leaves distinct, and misses further points near the edges by about 1 meV.", "Each mass is that of one parabolic band with as many electrons and the same conductivity or Seebeck coefficient.", "The values without an axis are for grains of all orientations side by side.", "While one sign of carrier conducts, the coefficient depends on how the relaxation time changes with energy, and not on its length. The second set of values has scattering in proportion to the density of states, which in doped crystals missed measurements by more, nearly always falling short, and sometimes had the wrong sign.", "The highest power factor is sought among the dopings of 10¹⁷ to 10²¹ per cm³ that give the coefficient the carriers' own sign, and leave the Fermi level within 0.5 eV of the gap.", "Doping only moves the Fermi level in the static crystal's bands, which is crude at 10²¹ per cm³. Phonon drag and polarons are left out, and whether the crystal can be so doped or so heated isn't calculated.", "The remaining notes are on the crystal's structure and ground state.", "The gap of an oxide of Zn, Cd, In or tetravalent Sn in r²SCAN is often half the real one."], "caution": "Some of these results are doubtful; see the notes after them.", "values": {"net_doping_per_cm3": [1e+18, 1e+19, 1e+20, 1e+21], "seebeck_coefficient_microvolt_per_K": {"300 K": [-599, -400, -204, -34], "600 K": [-656, -457, -259, -65], "900 K": [-685, -486, -287, -87]}, "seebeck_coefficient_with_scattering_by_density_of_states_microvolt_per_K": {"300 K": [-580, -383, -196, -38], "600 K": [-655, -457, -260, -74], "900 K": [-691, -493, -295, -101]}, "seebeck_coefficient_by_axis_microvolt_per_K": {"a": {"300 K": [-601, -403, -206, -38], "600 K": [-660, -461, -263, -71], "900 K": [-690, -492, -293, -94]}, "b": {"300 K": [-608, -409, -212, -20], "600 K": [-652, -454, -253, -37], "900 K": [-668, -470, -269, -47]}, "c": {"300 K": [-581, -383, -186, -16], "600 K": [-632, -434, -235, -34], "900 K": [-656, -458, -258, -50]}}, "conductivity_over_relaxation_time_1e18_per_ohm_m_s": {"300 K": [0.027, 0.27, 2.7, 24], "600 K": [0.026, 0.26, 2.6, 23], "900 K": [0.025, 0.25, 2.5, 22]}, "conductivity_over_relaxation_time_by_axis_1e18_per_ohm_m_s": {"a": {"300 K": [0.062, 0.62, 6.1, 59], "600 K": [0.061, 0.61, 6.0, 58], "900 K": [0.059, 0.59, 5.9, 57]}, "b": {"300 K": [0.0075, 0.075, 0.77, 6.7], "600 K": [0.0074, 0.074, 0.74, 5.9], "900 K": [0.0068, 0.068, 0.67, 5.1]}, "c": {"300 K": [0.012, 0.12, 1.1, 6.7], "600 K": [0.0095, 0.095, 0.92, 6.1], "900 K": [0.0081, 0.081, 0.78, 5.4]}}, "fermi_level_above_the_conduction_band_bottom_eV": {"300 K": [-0.12, -0.06, 0.01, 0.18], "600 K": [-0.29, -0.17, -0.04, 0.18], "900 K": [-0.46, -0.28, -0.1, 0.18]}, "conductivity_mass_in_electron_masses": {"300 K": [1.0, 1.0, 1.1, 1.2], "600 K": [1.1, 1.1, 1.1, 1.2], "900 K": [1.1, 1.1, 1.1, 1.3]}, "seebeck_mass_in_electron_masses": {"300 K": [2.3, 2.3, 2.1, 1.1], "600 K": [1.8, 1.8, 1.7, 1.1], "900 K": [1.5, 1.5, 1.4, 1.0]}, "highest_power_factor_over_relaxation_time_1e10_W_per_m_K2_s": {"300 K": 12, "600 K": 20, "900 K": 27}, "doping_at_that_power_factor_per_cm3": {"300 K": 2e+20, "600 K": 3e+20, "900 K": 3e+20}, "seebeck_coefficient_at_that_power_factor_microvolt_per_K": {"300 K": -169, "600 K": -176, "900 K": -180}, "gap_of_these_bands_eV": 3.57}, "structure": {"cell": {"a": 5.56, "b": 15.405, "c": 7.323}, "sites": [["Ba", "4b", 0.25, 0.2105, 0], ["Zn", "4b", 0.25, 0.1152, 0.4838], ["Te", "4b", 0.25, 0.4223, 0.7385], ["Te", "4b", 0.25, 0.4266, 0.2547], ["O", "4a", 0, 0, 0.1287], ["O", "4b", 0.25, 0.3654, 0.4985], ["O", "4b", 0.25, 0.4841, 0.9669], ["O", "8c", 0.006, 0.1443, 0.6894], ["O", "8c", 0.0061, 0.3442, 0.8092]], "relaxed_in": "r²SCAN", "starting_structure": "a measured one from the Crystallography Open Database"}, "ground_state": {"method": "r²SCAN", "program": "dft", "energy_above_hull_meV_per_atom": 0, "magnetic_order": "none"}, "notes_on_the_results": {"notes": ["The bands are r²SCAN's, corrected by a fit to HSE06's own levels at 38 k-points. Near the edges the fit misses a point that is left out of it by about 8 meV, on average.", "The bands have a gap of 3.57 eV, against a gap of 2.45 eV in r²SCAN with spin–orbit coupling.", "Within 0.3 eV of their bottom, the conduction bands have minima at a point near k = (0, 0, 0.4) (2 valleys). Here k is in the reciprocal axes of the conventional cell. Valleys with a barrier of under 15 meV between them count as one."], "on_the_method": {"known_error": "In our only tests with gaps over 1 eV in r²SCAN, on three oxides and TiCoSb, whose gaps reach 2.2 eV, it fell short of all 14 measured coefficients, typically by a third."}}, "run_times": {"this_property": ["r²SCAN+SOC single point with band energies, 6 runs (22 atoms, 36 k-points): from 26 s (bands at 8 k-points) to 57 s (bands at 43 k-points) on 16 vCPUs (AMD EPYC), summing to 4.2 min.", "Gaussian-process model of a hybrid's correction to the bands, 3 runs: 1 to 2 s each on 4 vCPUs, summing to 4 s.", "HSE06+SOC single point with band energies, 5 runs (22 atoms, 3×3×3 k-mesh, bands at 6 k-points, light settings): 3.2 to 3.5 min each on 32 vCPUs (AMD EPYC), summing to 17 min.", "BoltzTraP2, band interpolation and Boltzmann transport (22 atoms, 28 bands, 115 irreducible k-points): 6 s on 4 vCPUs (AMD EPYC).", "BoltzTraP2, band interpolation and search for valleys (22 atoms, 28 bands, 115 irreducible k-points): 3 s on 4 vCPUs (AMD EPYC).", "Together these used 10 vCPU-hours."]}}